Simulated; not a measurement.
{"material": "CoSn₂ on AlGaN₂(0001)", "family": "contacts to nitride semiconductors", "design": {"semiconductor": "AlGaN2", "face": "(0001)", "contact": "CoSn2"}, "name": "CoSn₂ on AlGaN₂(0001)", "semiconductor": "AlGaN2", "semiconductor_face": "(0001)", "contact": "CoSn2", "contact_structure": "relaxed from COD 1524261", "contact_space_group": "I4/mcm", "spin": "none, so any magnetic order is left out", "terminating_element": null, "segregated_element": null, "method": "Periodic cells of alternating semiconductor and contact, each with two interfaces and its own orientation of the contact, which takes the strain. The learned potential PET-MAD chose each cell's endings and arrangement. Our DFT code then relaxed all but the semiconductor's middle in r²SCAN (PAW, 480 eV). A barrier joins r²SCAN's Fermi level to the bulk's HSE06 band edges through the electrostatic potential in that middle, with spin–orbit coupling in the valence edge. It is the named face's, and the interface energy is the mean of that face's and the opposite one's. The interface energy is against the bulk semiconductor and the strained contact, whose strain energy is the learned potential's, at the chemical potentials given, which are in the middle of any range that is left free, and against the pure element for any added atoms. That with no reservoir has each cell at the potentials that favour it least, of those that the two crystals allow with the difference between the two mixed elements held as given. A relaxation has settled once its forces are under 0.12 eV/Å and the next step promises under 0.03 eV, or once they are under 0.35 eV/Å and two steps have gained under 0.03 eV.", "check_against_measurements": {"summary": "This method failed its comparison with measurements on such contacts. Against published electron barriers of 13 contacts on GaN and AlN, it was 1.16 eV off (root mean square), though studies of n-type and p-type layers differ by more than that among themselves. Within one study, the difference between two contacts was 1.00 eV off, which is worse than the 0.42 eV of predicting none. AlGaN₂, BN, most compounds and interface energies are unchecked. That comparison came before the search was made to favour stoichiometric faces, and a rerun of most of its cases was still worse than predicting none. The calculated gaps of GaN and AlN are 3.15 and 5.61 eV, against a measured 3.43 (Liu et al., MRS Proceedings) and 6.02 (Physical Review B 82, 075208, 2010). So these values are this method's, and aren't known to be a real contact's.", "properties": {}}, "notes": ["across this face the ordered alloy is a stack of pure planes, and each face is tried with only three of its four endings, so which parent compound's layer the contact meets, and a surplus of up to a plane, needn't be a preference", "on this polar face the barrier is rough, as the potential's slope in the semiconductor's middle is followed in a straight line to the face", "every interface is clean and at 0 K; the search lets the outer 3 to 4 Å of each crystal mix, which for a reactive metal can take up most or all of the contact, as that may be only 11 Å thick", "the search is short and can miss the lowest arrangement, and the barriers have no image lowering or band bending", "the k-mesh is shifted to leave out the zone's centre, so states at a band's very edge aren't sampled; a negative barrier means that the Fermi level lies in the band, and its size is rough", "VASP supplied the band edges' small steps from the k-mesh to the true extrema, and the spin–orbit shift", "the two mixed elements' chemical potentials differ as the energies of formation of AlN and GaN do, or as nearly as the contact allows", "in choosing the cells, any more or less N than a stoichiometric face has was priced at whichever end of the semiconductor's range of chemical potentials favours it least", "AlGaN₂ is an ordered crystal, which stands for the alloy with equal parts", "the search could add or remove outer atoms, so the element that meets the contact needn't be the one that usually ends this face"], "electron_barrier_eV": 1.33, "hole_barrier_eV": 2.85, "hse06_band_gap_eV": 4.18, "interface_energy_J_per_m2": 1.29, "interface_energy_with_no_reservoir_J_per_m2": 1.29, "values_are": "means over the cells", "cells_without_a_result": 0, "barrier_standard_error_eV": 0.19, "barrier_standard_error_is": "from the 0.27 eV by which such a contact's cells usually scatter", "chemical_potentials_against_the_elements_eV": {"Al": -2.6, "Ga": -0.65, "N": -0.65, "Co": 0.03, "Sn": 0.03}, "cells": [{"contact_face": "(100)", "contact_strains_percent": [0.3, -0.3], "area_angstrom2": 34.3, "formula": "Al16Co8Ga20N36Sn19", "electron_barrier_eV": 1.52, "hole_barrier_eV": 2.66, "interface_energy_J_per_m2": 1.37, "rough_electron_barrier_at_the_opposite_face_eV": 2.37, "k_mesh": [6, 4, 1], "largest_force_eV_per_angstrom": 0.111, "relaxation_settled": true, "thickest_mixed_layer_angstrom": 0.0, "contact_atoms": 27, "contact_atoms_over_3.6_angstrom_from_the_semiconductors": 20, "structure_from_the_learned_potential": {"lattice_angstrom": [[0.0, 5.448, 0.0], [-6.291, 0.0, 0.0], [2.713, -0.969, 38.655]], "species": ["Sn", "Sn", "Co", "Co", "Sn", "Sn", "Sn", "N", "N", "N", "N", "Ga", "Ga", "Ga", "Ga", "N", "N", "N", "N", "Al", "Al", "Al", "Al", "N", "N", "N", "N", "Ga", "Ga", "Ga", "Ga", "N", "N", "N", "N", "Al", "Al", "Al", "Al", "N", "N", "N", "N", "Ga", "Ga", "Ga", "Ga", "N", "N", "N", "N", "Al", "Al", "Al", "Al", "N", "N", "N", "N", "Ga", "Ga", "Ga", "Ga", "N", "N", "N", "N", "Al", "Al", "Al", "Al", "N", "N", "N", "N", "Ga", "Ga", "Ga", "Ga", "Sn", "Sn", "Sn", "Sn", "Co", "Co", "Sn", "Sn", "Sn", "Sn", "Co", "Co", "Sn", "Sn", "Sn", "Sn", "Co", "Co", "Sn", "Sn"], "cartesian_positions_angstrom": [[-1.393, 2.72, -15.587], [-5.561, -0.005, -14.794], [-3.373, 4.004, -14.338], [-3.393, 1.448, -14.364], [-4.906, 2.719, -12.73], [-1.49, 2.753, -12.639], [-2.641, 0.029, -12.508], [-4.721, 2.717, -10.578], [-1.59, 2.732, -10.478], [-0.02, 5.442, -10.516], [-3.116, 5.445, -10.478], [-4.762, 4.559, -9.912], [-0.003, 1.763, -9.873], [-3.163, 1.832, -9.838], [-1.512, 4.549, -9.794], [-4.71, 4.534, -7.924], [0.002, 1.825, -7.902], [-3.153, 1.814, -7.898], [-1.576, 4.534, -7.858], [-6.28, 0.002, -7.327], [-3.153, 5.44, -7.316], [-4.724, 2.732, -7.319], [-1.571, 2.718, -7.308], [-3.149, 5.45, -5.427], [-4.72, 2.727, -5.429], [0.003, 0.001, -5.432], [-1.575, 2.719, -5.422], [-4.719, 4.541, -4.757], [-6.29, 1.815, -4.759], [-1.572, 4.541, -4.764], [-3.149, 1.816, -4.758], [-4.718, 4.54, -2.798], [-6.291, 1.816, -2.798], [-1.573, 4.54, -2.798], [-3.145, 1.816, -2.798], [-3.145, 5.448, -2.226], [-4.718, 2.724, -2.226], [0.0, 0.0, -2.226], [-1.573, 2.724, -2.226], [-3.145, 5.448, -0.334], [-4.718, 2.724, -0.334], [0.0, 0.0, -0.334], [-1.573, 2.724, -0.334], [-4.718, 4.54, 0.334], [-6.291, 1.816, 0.334], [-1.573, 4.54, 0.334], [-3.145, 1.816, 0.334], [-4.718, 4.54, 2.3], [-6.291, 1.816, 2.3], [-1.573, 4.54, 2.3], [-3.145, 1.816, 2.3], [-3.145, 5.448, 2.872], [-4.718, 2.724, 2.872], [0.0, 0.0, 2.872], [-1.573, 2.724, 2.872], [-3.147, 5.449, 4.779], [-4.717, 2.725, 4.78], [-0.001, 0.001, 4.772], [-1.572, 2.724, 4.772], [-4.723, 4.544, 5.421], [-6.293, 1.814, 5.416], [-1.57, 4.539, 5.416], [-3.141, 1.819, 5.421], [-6.294, 1.812, 7.396], [-4.727, 4.544, 7.412], [-3.134, 1.82, 7.412], [-1.567, 4.536, 7.396], [-3.136, -0.007, 7.925], [-6.306, 0.008, 7.959], [-1.555, 2.732, 7.96], [-4.725, 2.717, 7.925], [-3.133, -0.014, 9.834], [-4.731, 2.709, 9.835], [-6.328, 0.014, 9.895], [-1.536, 2.738, 9.895], [-1.595, 4.538, 10.595], [-4.726, 4.538, 10.421], [-3.139, 1.814, 10.421], [-6.268, 1.814, 10.597], [-4.872, 4.476, 13.042], [-2.968, 1.752, 13.042], [-6.003, 1.76, 13.64], [-1.838, 4.485, 13.64], [-3.922, 0.398, 14.992], [-3.917, 3.126, 14.992], [0.245, 4.483, 15.977], [-1.801, 1.76, 15.977], [-2.878, 4.483, 17.039], [-4.964, 1.76, 17.022], [-0.78, 0.394, 18.061], [-0.779, 3.13, 18.067], [-4.974, 4.483, 19.11], [-2.868, 1.761, 19.11], [0.24, 1.76, 20.136], [-1.808, 4.484, 20.268], [-3.912, 3.126, 21.146], [-3.917, 0.396, 21.135], [-1.891, 1.76, 22.322], [0.333, 4.477, 22.321]]}, "structure_relaxed_in_r2scan": {"lattice_angstrom": [[0.0, 5.448, 0.0], [-6.291, 0.0, 0.0], [2.841, -0.986, 38.727]], "species": ["Sn", "Sn", "Co", "Co", "Sn", "Sn", "Sn", "N", "N", "N", "N", "Ga", "Ga", "Ga", "Ga", "N", "N", "N", "N", "Al", "Al", "Al", "Al", "N", "N", "N", "N", "Ga", "Ga", "Ga", "Ga", "N", "N", "N", "N", "Al", "Al", "Al", "Al", "N", "N", "N", "N", "Ga", "Ga", "Ga", "Ga", "N", "N", "N", "N", "Al", "Al", "Al", "Al", "N", "N", "N", "N", "Ga", "Ga", "Ga", "Ga", "N", "N", "N", "N", "Al", "Al", "Al", "Al", "N", "N", "N", "N", "Ga", "Ga", "Ga", "Ga", "Sn", "Sn", "Sn", "Sn", "Co", "Co", "Sn", "Sn", "Sn", "Sn", "Co", "Co", "Sn", "Sn", "Sn", "Sn", "Co", "Co", "Sn", "Sn"], "cartesian_positions_angstrom": [[-1.462, 2.741, -15.65], [-5.536, 0.014, -14.51], [-3.388, 4.014, -14.349], [-3.38, 1.469, -14.352], [-4.891, 2.729, -12.729], [-1.466, 2.755, -12.646], [-2.632, 0.023, -12.525], [-4.719, 2.72, -10.557], [-1.589, 2.732, -10.471], [-0.017, 5.446, -10.486], [-3.115, 5.449, -10.472], [-4.756, 4.558, -9.917], [-0.0, 1.772, -9.876], [-3.161, 1.83, -9.843], [-1.518, 4.548, -9.8], [-4.707, 4.533, -7.909], [0.002, 1.826, -7.888], [-3.151, 1.813, -7.887], [-1.575, 4.533, -7.849], [-6.279, 0.002, -7.336], [-3.151, 5.441, -7.318], [-4.721, 2.732, -7.32], [-1.571, 2.719, -7.311], [-3.147, 5.45, -5.418], [-4.718, 2.726, -5.42], [0.005, 0.001, -5.427], [-1.573, 2.72, -5.414], [-4.718, 4.542, -4.764], [-6.289, 1.814, -4.766], [-1.57, 4.542, -4.771], [-3.147, 1.816, -4.763], [-4.718, 4.54, -2.798], [-6.291, 1.816, -2.798], [-1.573, 4.54, -2.798], [-3.145, 1.816, -2.798], [-3.145, 5.448, -2.226], [-4.718, 2.724, -2.226], [0.0, 0.0, -2.226], [-1.573, 2.724, -2.226], [-3.145, 5.448, -0.334], [-4.718, 2.724, -0.334], [0.0, 0.0, -0.334], [-1.573, 2.724, -0.334], [-4.718, 4.54, 0.334], [-6.291, 1.816, 0.334], [-1.573, 4.54, 0.334], [-3.145, 1.816, 0.334], [-4.718, 4.54, 2.3], [-6.291, 1.816, 2.3], [-1.573, 4.54, 2.3], [-3.145, 1.816, 2.3], [-3.145, 5.448, 2.872], [-4.718, 2.724, 2.872], [0.0, 0.0, 2.872], [-1.573, 2.724, 2.872], [-3.142, 5.45, 4.771], [-4.713, 2.726, 4.772], [0.003, 0.002, 4.764], [-1.567, 2.726, 4.764], [-4.718, 4.545, 5.43], [-6.289, 1.815, 5.426], [-1.565, 4.539, 5.426], [-3.136, 1.821, 5.43], [-6.286, 1.813, 7.385], [-4.719, 4.547, 7.396], [-3.123, 1.823, 7.396], [-1.558, 4.537, 7.385], [-3.127, -0.003, 7.945], [-6.296, 0.01, 7.984], [-1.545, 2.734, 7.986], [-4.714, 2.72, 7.944], [-3.119, -0.008, 9.828], [-4.709, 2.714, 9.825], [-6.312, 0.014, 9.893], [-1.519, 2.738, 9.897], [-1.583, 4.545, 10.629], [-4.707, 4.538, 10.46], [-3.123, 1.816, 10.463], [-6.242, 1.82, 10.634], [-4.867, 4.517, 13.045], [-2.977, 1.794, 13.06], [-6.038, 1.783, 13.578], [-1.83, 4.508, 13.628], [-3.9, 0.4, 14.988], [-3.994, 3.119, 14.988], [0.226, 4.482, 15.977], [-1.869, 1.762, 16.012], [-2.91, 4.482, 17.052], [-5.01, 1.755, 17.007], [-0.81, 0.392, 18.049], [-0.832, 3.123, 18.056], [-5.044, 4.482, 19.107], [-2.893, 1.756, 19.114], [0.188, 1.756, 20.132], [-1.863, 4.476, 20.343], [-3.997, 3.098, 21.072], [-3.982, 0.414, 21.076], [-1.893, 1.751, 22.426], [0.376, 4.479, 22.348]]}}, {"contact_face": "(110)", "contact_strains_percent": [5.7, 0.3], "area_angstrom2": 25.7, "formula": "Al12Co6Ga15N27Sn13", "electron_barrier_eV": 1.15, "hole_barrier_eV": 3.04, "interface_energy_J_per_m2": 1.21, "rough_electron_barrier_at_the_opposite_face_eV": 2.95, "k_mesh": [6, 6, 1], "largest_force_eV_per_angstrom": 0.112, "relaxation_settled": true, "thickest_mixed_layer_angstrom": 0.0, "contact_atoms": 19, "contact_atoms_over_3.6_angstrom_from_the_semiconductors": 14, "structure_from_the_learned_potential": {"lattice_angstrom": [[0.0, 5.448, 0.0], [-4.718, -2.724, 0.0], [0.019, 1.81, 38.094]], "species": ["Sn", "Co", "Co", "Sn", "Sn", "N", "N", "N", "Ga", "Ga", "Ga", "N", "N", "N", "Al", "Al", "Al", "N", "N", "N", "Ga", "Ga", "Ga", "N", "N", "N", "Al", "Al", "Al", "N", "N", "N", "Ga", "Ga", "Ga", "N", "N", "N", "Al", "Al", "Al", "N", "N", "N", "Ga", "Ga", "Ga", "N", "N", "N", "Al", "Al", "Al", "N", "N", "N", "Ga", "Ga", "Ga", "Sn", "Sn", "Sn", "Co", "Co", "Sn", "Sn", "Sn", "Sn", "Co", "Co", "Sn", "Sn", "Sn"], "cartesian_positions_angstrom": [[-0.008, -0.012, -14.572], [-2.366, 4.074, -14.44], [-2.364, 1.35, -14.441], [-1.417, 2.711, -12.591], [-3.31, -0.013, -12.588], [-1.58, 2.721, -10.489], [-3.14, -0.004, -10.489], [-0.001, 0.003, -10.522], [-3.198, 1.847, -9.864], [-1.522, -0.877, -9.864], [-0.002, 1.756, -9.844], [-3.139, 1.81, -7.892], [-1.579, 4.535, -7.891], [-0.001, 1.823, -7.883], [-0.0, 5.445, -7.326], [-1.575, 2.724, -7.32], [-3.144, -0.0, -7.32], [-3.146, 0.001, -5.424], [-0.002, -0.0, -5.428], [-1.574, 2.723, -5.424], [-4.718, -0.908, -4.763], [-1.573, 4.54, -4.762], [-3.147, 1.817, -4.762], [-4.718, -0.908, -2.798], [-1.573, 4.54, -2.798], [-3.145, 1.816, -2.798], [-3.145, 0.0, -2.226], [0.0, 0.0, -2.226], [-1.573, 2.724, -2.226], [-3.145, 0.0, -0.334], [0.0, 0.0, -0.334], [-1.573, 2.724, -0.334], [-4.718, -0.908, 0.334], [-1.573, 4.54, 0.334], [-3.145, 1.816, 0.334], [-4.718, -0.908, 2.3], [-1.573, 4.54, 2.3], [-3.145, 1.816, 2.3], [-3.145, 0.0, 2.872], [0.0, 0.0, 2.872], [-1.573, 2.724, 2.872], [-3.144, 0.002, 4.776], [-0.001, -0.002, 4.775], [-1.576, 2.726, 4.776], [-4.719, -0.908, 5.411], [-1.573, 4.542, 5.424], [-3.146, 1.818, 5.424], [-1.572, -0.907, 7.414], [-3.146, 1.818, 7.414], [0.001, 1.816, 7.385], [-1.559, 2.718, 7.943], [-3.158, -0.006, 7.943], [-4.718, 2.739, 7.949], [-1.543, 2.711, 9.861], [-3.177, -0.012, 9.86], [-4.719, 2.75, 9.874], [-0.001, 1.813, 10.621], [-1.582, -0.907, 10.453], [-3.138, 1.817, 10.453], [-1.545, 4.515, 13.106], [-3.149, 1.79, 13.107], [-4.71, -0.929, 13.996], [-2.345, 3.156, 15.147], [-2.34, 0.436, 15.148], [-4.705, 1.798, 15.845], [-1.523, 1.796, 17.277], [-3.163, -0.928, 17.277], [-4.702, 1.793, 18.794], [-2.345, 0.434, 19.437], [-2.342, 3.159, 19.436], [-4.703, -0.931, 20.3], [-1.515, 4.521, 21.631], [-3.17, 1.796, 21.628]]}, "structure_relaxed_in_r2scan": {"lattice_angstrom": [[0.0, 5.448, 0.0], [-4.718, -2.724, 0.0], [0.017, 1.799, 38.097]], "species": ["Sn", "Co", "Co", "Sn", "Sn", "N", "N", "N", "Ga", "Ga", "Ga", "N", "N", "N", "Al", "Al", "Al", "N", "N", "N", "Ga", "Ga", "Ga", "N", "N", "N", "Al", "Al", "Al", "N", "N", "N", "Ga", "Ga", "Ga", "N", "N", "N", "Al", "Al", "Al", "N", "N", "N", "Ga", "Ga", "Ga", "N", "N", "N", "Al", "Al", "Al", "N", "N", "N", "Ga", "Ga", "Ga", "Sn", "Sn", "Sn", "Co", "Co", "Sn", "Sn", "Sn", "Sn", "Co", "Co", "Sn", "Sn", "Sn"], "cartesian_positions_angstrom": [[-0.004, -0.013, -14.597], [-2.358, 4.076, -14.445], [-2.367, 1.353, -14.446], [-1.423, 2.702, -12.589], [-3.3, -0.006, -12.589], [-1.58, 2.721, -10.488], [-3.139, -0.002, -10.488], [0.001, 0.004, -10.505], [-3.193, 1.844, -9.858], [-1.525, -0.88, -9.861], [0.0, 1.762, -9.842], [-3.139, 1.811, -7.883], [-1.58, 4.535, -7.885], [-0.0, 1.824, -7.877], [-0.0, 5.446, -7.326], [-1.574, 2.724, -7.313], [-3.144, -0.0, -7.313], [-3.145, 0.0, -5.416], [-0.001, -0.0, -5.424], [-1.573, 2.723, -5.416], [-4.718, -0.909, -4.765], [-1.572, 4.54, -4.764], [-3.147, 1.816, -4.764], [-4.718, -0.908, -2.798], [-1.573, 4.54, -2.798], [-3.145, 1.816, -2.798], [-3.145, 0.0, -2.226], [0.0, 0.0, -2.226], [-1.573, 2.724, -2.226], [-3.145, 0.0, -0.334], [0.0, 0.0, -0.334], [-1.573, 2.724, -0.334], [-4.718, -0.908, 0.334], [-1.573, 4.54, 0.334], [-3.145, 1.816, 0.334], [-4.718, -0.908, 2.3], [-1.573, 4.54, 2.3], [-3.145, 1.816, 2.3], [-3.145, 0.0, 2.872], [0.0, 0.0, 2.872], [-1.573, 2.724, 2.872], [-3.144, 0.003, 4.776], [0.0, 0.0, 4.774], [-1.574, 2.728, 4.775], [-4.718, -0.907, 5.416], [-1.572, 4.543, 5.426], [-3.146, 1.819, 5.426], [-1.57, -0.901, 7.404], [-3.145, 1.823, 7.404], [0.001, 1.818, 7.382], [-1.561, 2.725, 7.951], [-3.155, 0.0, 7.95], [-4.717, 2.739, 7.962], [-1.547, 2.722, 9.854], [-3.168, -0.003, 9.853], [-4.716, 2.744, 9.875], [0.002, 1.82, 10.609], [-1.583, -0.904, 10.49], [-3.131, 1.818, 10.49], [-1.555, 4.529, 13.119], [-3.144, 1.798, 13.119], [-4.71, -0.92, 13.961], [-2.314, 3.142, 15.148], [-2.38, 0.419, 15.149], [-4.706, 1.791, 15.841], [-1.525, 1.775, 17.276], [-3.169, -0.937, 17.276], [-4.704, 1.788, 18.83], [-2.344, 0.425, 19.444], [-2.347, 3.15, 19.436], [-4.705, -0.935, 20.31], [-1.539, 4.506, 21.642], [-3.15, 1.79, 21.642]]}}], "run_times": ["structure search with the learned potential PET-MAD, 2 runs (73 to 99 atoms): 378 to 435 s each on 16 vCPUs (AMD EPYC).", "r²SCAN relaxation in our DFT code, 2 runs (73 to 99 atoms): 94 to 195 s each on 16 vCPUs (AMD EPYC).", "r²SCAN single point in our DFT code (99 atoms): 627 s on 16 vCPUs (AMD EPYC).", "r²SCAN single point in our DFT code (73 atoms): 66 s on 16 vCPUs (AMD EPYC)."]}